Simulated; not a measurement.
{"material": "amorphous SiO₂/largely crystalline HfO₂ with an oxide layer of 75% Sn and 25% C", "family": "dipole layers between amorphous silica and largely crystalline hafnia", "design": {"dopant": "C", "codopant": "Sn", "share": 75}, "added_cations_1e14_per_cm2": {"C": 1.81, "Sn": 5.44}, "method": "Learned potentials made this structure. NEP89 quenched the two films, and PET-MAD relaxed them, and then, with every mass set to 25 u, melted the middle of the stack at 5000 K, held it at 3200 K for 4.5 ps, cooled it to 1400 K in 9 ps and then to 100 K, and relaxed it. r²SCAN at 500 eV (PAW, Γ point, dipole correction) then relaxed it for up to 12 steps, towards 0.12 eV/Å. Atoms tagged 0 stayed where the potentials put them, and those tagged 2 moved as one body. The undoped stacks' and crystalline oxides' values were calculated beforehand in the DFT code, with the same PAW files. A threshold shift is the vacuum step of a blank, which is the same stack with a layer of HfO₂, less this stack's. In trials with C alone, no chain of bonds joined the silica to the hafnia in 12 of 16 cells. The shift of such a cell is that of two separate faces with the oxide between them, and not of a bonded gate stack. About half of the carbon was free CO₂.", "check_against_measurements": "This method missed its check: for six elements, differences between mean shifts were 0.32 V off, where 0.25 was allowed and predicting no change gives 0.44. That supports a large change's direction, and not its size. The other quantities are unchecked. No measured shift was compared for C. No measured shift was compared for Sn.", "limits": "There is no silicon channel, gate metal or fixed charge, and the layer was put at the interface by hand. The potentials have no explicit long-range electrostatics. PET-MAD's energies favour large dipoles more than r²SCAN's do, so it probably exaggerates differences between layers. The slab's free faces can set its gap. The melt's height is fixed by an assumed volume for each oxide, which the added thickness mostly repeats.", "note": "This is one small glass. Its step scatters from glass to glass by 0.6 to 1.2 V, depending on the layer, so only the mean of many is a prediction. A state's shares are as the DFT code divides it among the atoms, and another division would give other shares.", "zero_of_the_shifts": "The blank only adds HfO₂ to HfO₂, which should shift nothing, yet its vacuum step lies 0.26 ± 0.05 V from that of the stack with no layer, for an unknown cause. So the zero of these shifts is unsure by about that much, and those from the blank were mostly more negative than the measured ones. This layer's mean shift is negative from the blank and positive from the stack with no layer, so the calculation doesn't show which way it moves a threshold.", "threshold_shift_of_all_cells_V": {"mean": -0.036, "standard_error": 0.083, "cells": 109, "mean_from_the_stack_with_no_layer": 0.243}, "r2SCAN": {"vacuum_step_hafnia_less_silica_eV": -2.245, "slab_gap_eV": 1.487, "highest_filled_state_shares": {"O": 0.95, "Si": 0.02, "Hf": 0.0, "Sn": 0.0, "C": 0.03}, "lowest_empty_state_shares": {"O": 0.53, "Si": 0.03, "Hf": 0.03, "Sn": 0.41, "C": 0.0}, "threshold_shift_V": 0.745, "largest_force_left_eV_per_angstrom": 1.072, "dopants": {"C": {"effective_coordination_number": 2.74, "oxygen_bond_angstrom": 1.276, "share_of_its_oxygens_on_Si": 0.67, "share_of_its_oxygens_on_Hf": 0.0}, "Sn": {"effective_coordination_number": 4.99, "oxygen_bond_angstrom": 2.03, "share_of_its_oxygens_on_Si": 0.5, "share_of_its_oxygens_on_Hf": 0.6}}, "Si_O_Si_bridges": 38, "oxygens_on_one_Si": 20, "O_O_bonds": 0}, "structure_from_the_learned_potentials": {"cell_angstrom": [10.5, 10.5, 30.0], "elements": "O Si O O O O Si O O O Si O O O Si O O Si O Si O Si O O O Si O Si Si O Si Si O O O O Si O O O O O Si O O O O O Si Si Si Si O O O O O O O O Si O O Si Si Si O O Si O Si O O Hf O Hf Hf Hf Hf O Hf O Hf Hf O O Hf O Hf O Hf O Hf O O Hf O O O Hf O Hf O O O O O O O O O O Hf O O O O O O O O O O O Hf Hf Hf O Hf O O Hf O O O O Hf O Hf O Hf O O O O O O Sn O O Sn C C O O Sn O O O Sn O O O O Sn O O Sn", "tags": "010100001001101001000101011101000010001111011110110101011011111010010011112211221221121212112222111112212221122121222111122212211112121112222121111111111111111111111111", "positions_angstrom": [[2.121, 7.28, 5.445], [6.144, 9.084, 10.098], [10.264, 1.556, 8.18], [3.986, 5.39, 16.248], [2.691, 8.242, 7.934], [8.355, 8.876, 6.999], [4.831, 10.38, 6.329], [0.05, 10.174, 6.219], [4.486, 0.056, 12.368], [6.27, 8.581, 8.567], [0.687, 0.964, 6.956], [2.405, 9.066, 11.782], [1.732, 2.768, 9.91], [10.127, 7.461, 5.816], [1.054, 8.266, 11.465], [0.096, 8.623, 8.232], [5.405, 4.219, 6.595], [5.827, 4.954, 10.278], [1.073, 3.748, 7.785], [0.381, 2.865, 8.939], [3.674, 9.359, 5.75], [9.816, 2.64, 11.552], [3.021, 3.514, 5.922], [4.265, 10.122, 17.07], [0.8, 4.905, 5.461], [3.316, 6.48, 15.22], [3.636, 7.978, 15.827], [7.512, 7.72, 17.024], [0.868, 6.426, 6.029], [2.529, 4.748, 11.915], [1.425, 3.586, 6.209], [3.498, 0.993, 8.551], [4.831, 1.484, 5.854], [4.603, 10.494, 7.921], [6.424, 0.159, 10.435], [6.742, 6.724, 6.838], [9.913, 8.779, 6.77], [4.023, 2.496, 8.153], [3.348, 0.478, 10.064], [3.816, 6.447, 13.665], [4.025, 2.478, 15.423], [8.638, 3.024, 12.552], [6.857, 8.356, 7.081], [4.871, 5.668, 11.359], [0.635, 7.414, 12.749], [9.752, 3.309, 10.038], [5.943, 3.347, 10.486], [1.055, 6.288, 7.647], [3.931, 5.244, 12.586], [4.741, 8.584, 16.887], [1.317, 7.613, 8.537], [0.496, 7.357, 14.381], [0.813, 2.128, 5.806], [8.904, 0.731, 14.516], [2.126, 0.716, 7.699], [8.023, 0.52, 17.056], [3.517, 2.423, 11.798], [6.137, 9.443, 6.085], [9.719, 1.0, 11.183], [1.323, 7.375, 10.134], [3.692, 9.803, 11.211], [0.76, 2.941, 12.231], [4.677, 4.127, 13.469], [5.452, 5.758, 7.208], [5.228, 2.961, 14.403], [3.242, 7.932, 6.417], [4.287, 6.706, 6.601], [4.619, 8.701, 10.492], [4.372, 2.923, 6.61], [5.309, 5.519, 8.815], [2.174, 3.199, 11.45], [9.684, 6.486, 14.701], [4.344, 2.005, 20.64], [7.866, 5.91, 19.346], [2.564, 3.439, 22.534], [4.315, 4.853, 23.02], [4.233, 6.009, 19.224], [9.523, 3.113, 20.363], [4.314, 10.101, 23.033], [6.069, 5.965, 22.74], [6.11, 8.618, 20.37], [9.563, 3.436, 22.538], [0.814, 4.851, 23.02], [2.534, 8.38, 20.487], [2.498, 9.726, 19.018], [2.564, 0.713, 22.737], [9.536, 8.43, 20.489], [4.313, 8.727, 24.505], [0.846, 0.549, 19.158], [7.81, 3.478, 24.493], [4.191, 0.504, 19.057], [6.441, 3.357, 15.4], [9.565, 2.185, 24.122], [2.564, 8.687, 22.55], [4.311, 3.481, 24.491], [0.816, 10.099, 23.033], [9.28, 3.582, 15.501], [7.048, 7.902, 10.893], [0.877, 2.036, 20.662], [8.121, 2.489, 14.407], [6.022, 4.959, 18.939], [7.816, 4.851, 23.023], [0.814, 6.285, 24.551], [7.854, 9.821, 20.898], [4.315, 1.042, 24.55], [6.062, 3.441, 22.536], [6.062, 8.689, 22.55], [0.927, 4.53, 20.701], [7.738, 4.537, 20.925], [0.815, 1.041, 24.552], [0.817, 3.48, 24.491], [6.201, 8.249, 16.224], [2.565, 7.432, 24.129], [4.253, 4.605, 20.89], [7.82, 6.285, 24.554], [9.564, 0.708, 22.742], [6.067, 0.714, 22.74], [4.443, 7.288, 20.75], [9.576, 7.035, 18.994], [5.323, 2.382, 18.344], [0.765, 7.322, 20.819], [9.566, 5.963, 22.736], [9.563, 8.685, 22.548], [4.314, 6.286, 24.549], [5.941, 3.305, 20.302], [7.813, 10.099, 23.035], [6.065, 2.189, 24.12], [7.85, 6.074, 17.042], [2.622, 3.103, 20.343], [6.093, 10.261, 19.109], [3.196, 4.255, 18.62], [2.565, 2.19, 24.119], [4.296, 9.809, 20.857], [2.563, 5.966, 22.735], [9.696, 1.784, 18.876], [0.808, 9.839, 20.923], [8.024, 0.512, 18.978], [7.815, 1.04, 24.555], [9.566, 7.432, 24.129], [0.815, 8.727, 24.505], [6.066, 7.434, 24.131], [7.734, 7.248, 20.879], [7.81, 8.725, 24.507], [8.741, 7.115, 9.639], [10.4, 9.413, 11.101], [7.306, 5.671, 10.515], [9.651, 9.758, 18.972], [9.526, 10.164, 16.046], [0.534, 8.874, 15.021], [7.607, 2.13, 20.228], [0.665, 5.87, 19.207], [7.753, 6.919, 10.288], [10.429, 0.062, 11.793], [0.757, 0.237, 16.931], [7.2, 7.872, 18.622], [9.59, 5.313, 16.28], [2.414, 6.826, 19.064], [6.096, 1.986, 13.382], [2.54, 1.752, 18.738], [2.284, 10.274, 15.486], [9.365, 4.526, 18.972], [1.714, 6.482, 15.027], [8.837, 8.382, 16.472], [0.543, 0.211, 12.821], [5.368, 1.65, 11.499], [4.722, 7.786, 18.296], [0.75, 5.376, 17.289], [4.322, 3.538, 17.075]]}, "structure_after_r2SCAN": {"cell_angstrom": [10.5, 10.5, 30.0], "elements": "O Si O O O O Si O O O Si O O O Si O O Si O Si O Si O O O Si O Si Si O Si Si O O O O Si O O O O O Si O O O O O Si Si Si Si O O O O O O O O Si O O Si Si Si O O Si O Si O O Hf O Hf Hf Hf Hf O Hf O Hf Hf O O Hf O Hf O Hf O Hf O O Hf O O O Hf O Hf O O O O O O O O O O Hf O O O O O O O O O O O Hf Hf Hf O Hf O O Hf O O O O Hf O Hf O Hf O O O O O O Sn O O Sn C C O O Sn O O O Sn O O O O Sn O O Sn", "tags": "010100001001101001000101011101000010001111011110110101011011111010010011112211221221121212112222111112212221122121222111122212211112121112222121111111111111111111111111", "positions_angstrom": [[2.121, 7.28, 5.445], [6.063, 9.118, 10.072], [10.264, 1.556, 8.18], [3.572, 5.982, 15.883], [2.691, 8.242, 7.934], [8.355, 8.876, 6.999], [4.831, 10.38, 6.329], [0.05, 10.174, 6.219], [4.422, 0.065, 12.401], [6.27, 8.581, 8.567], [0.687, 0.964, 6.956], [2.312, 9.114, 11.783], [1.681, 2.68, 9.967], [10.127, 7.461, 5.816], [0.934, 8.4, 11.368], [0.096, 8.623, 8.232], [5.405, 4.219, 6.595], [5.778, 5.069, 10.282], [1.073, 3.748, 7.785], [0.381, 2.865, 8.939], [3.674, 9.359, 5.75], [9.685, 2.832, 11.541], [3.021, 3.514, 5.922], [3.426, 10.564, 16.046], [0.8, 4.905, 5.461], [2.772, 6.751, 14.704], [2.792, 8.346, 15.212], [6.662, 7.913, 16.1], [0.868, 6.426, 6.029], [2.41, 4.91, 11.489], [1.425, 3.586, 6.209], [3.498, 0.993, 8.551], [4.831, 1.484, 5.854], [4.603, 10.494, 7.921], [6.298, 0.213, 10.399], [6.742, 6.724, 6.838], [9.913, 8.779, 6.77], [4.023, 2.496, 8.153], [3.446, 0.635, 10.139], [3.349, 6.797, 13.214], [3.369, 2.887, 14.941], [8.383, 3.143, 12.416], [6.857, 8.356, 7.081], [4.794, 5.982, 11.175], [0.272, 7.601, 12.566], [9.728, 3.391, 9.988], [5.687, 3.465, 10.57], [1.055, 6.288, 7.647], [3.69, 5.549, 12.227], [4.038, 9.022, 16.094], [1.317, 7.613, 8.537], [-0.008, 7.307, 14.111], [0.813, 2.128, 5.806], [8.45, 0.73, 13.872], [2.126, 0.716, 7.699], [7.138, 1.116, 16.108], [3.298, 2.518, 12.128], [6.137, 9.443, 6.085], [9.731, 1.179, 11.322], [1.302, 7.433, 10.134], [3.642, 9.802, 11.252], [0.596, 3.222, 12.261], [4.434, 4.578, 13.253], [5.452, 5.758, 7.208], [4.652, 3.211, 13.98], [3.242, 7.932, 6.417], [4.287, 6.706, 6.601], [4.512, 8.75, 10.418], [4.372, 2.923, 6.61], [5.309, 5.519, 8.815], [2.023, 3.293, 11.461], [9.125, 6.514, 14.275], [3.455, 2.431, 19.873], [6.984, 6.292, 18.459], [1.678, 3.902, 21.639], [3.429, 5.316, 22.125], [3.387, 6.369, 18.276], [8.647, 3.546, 19.522], [3.428, 10.564, 22.138], [5.183, 6.428, 21.844], [5.228, 8.963, 19.458], [8.677, 3.898, 21.643], [-0.072, 5.314, 22.125], [1.727, 8.801, 19.57], [1.58, 10.005, 17.859], [1.678, 1.176, 21.842], [8.621, 8.897, 19.567], [3.427, 9.19, 23.61], [-0.062, 1.049, 18.352], [6.924, 3.941, 23.597], [3.405, 1.023, 18.314], [5.739, 3.643, 15.19], [8.679, 2.648, 23.227], [1.678, 9.15, 21.655], [3.425, 3.944, 23.596], [-0.071, 10.562, 22.138], [8.693, 3.537, 15.252], [6.918, 7.972, 10.963], [-0.016, 2.528, 19.802], [7.591, 2.448, 14.118], [5.187, 5.228, 18.032], [6.93, 5.314, 22.128], [-0.072, 6.748, 23.656], [6.999, 10.284, 19.922], [3.429, 1.505, 23.655], [5.176, 3.904, 21.641], [5.176, 9.152, 21.655], [0.007, 4.984, 19.867], [6.874, 4.984, 20.045], [-0.071, 1.504, 23.656], [-0.069, 3.943, 23.595], [5.358, 8.521, 15.322], [1.679, 7.895, 23.234], [3.398, 5.064, 20.007], [6.934, 6.748, 23.658], [8.678, 1.171, 21.847], [5.18, 1.176, 21.844], [3.585, 7.694, 19.848], [8.704, 7.408, 18.146], [4.738, 2.578, 17.74], [-0.072, 7.824, 19.907], [8.68, 6.426, 21.84], [8.677, 9.148, 21.653], [3.428, 6.749, 23.654], [5.106, 3.705, 19.559], [6.927, 10.562, 22.14], [5.179, 2.652, 23.225], [7.003, 6.308, 16.201], [1.771, 3.565, 19.494], [5.206, 10.551, 18.123], [2.565, 4.511, 17.774], [1.679, 2.653, 23.224], [3.346, 10.254, 19.923], [1.677, 6.428, 21.84], [8.775, 2.168, 18.073], [-0.072, 10.296, 19.962], [7.013, 1.041, 18.115], [6.929, 1.503, 23.66], [8.68, 7.894, 23.234], [-0.071, 9.19, 23.61], [5.18, 7.897, 23.236], [6.851, 7.703, 19.968], [6.924, 9.188, 23.611], [8.823, 7.251, 10.034], [10.44, 9.678, 11.057], [7.279, 5.73, 10.55], [8.684, 10.161, 17.894], [8.68, 10.413, 15.601], [0.023, 8.746, 14.999], [6.768, 2.525, 19.524], [-0.152, 6.36, 18.442], [7.739, 7.004, 10.472], [10.436, 0.233, 11.875], [-0.05, 0.722, 16.174], [6.32, 8.164, 17.682], [8.789, 5.337, 15.816], [1.613, 7.23, 18.175], [5.691, 2.226, 13.19], [1.693, 2.079, 18.011], [1.405, 9.979, 15.75], [8.359, 4.852, 18.006], [1.237, 6.403, 14.629], [7.908, 8.643, 15.47], [0.527, 0.295, 12.95], [5.075, 1.666, 11.316], [3.884, 8.358, 17.551], [-0.0, 5.552, 16.697], [4.106, 3.999, 16.444]]}, "run_times": ["melt and quench of 2 cells with the learned potential PET-MAD, 64 runs (168 atoms): 2,251 to 5,944 s each on 4 vCPUs (AMD EPYC, Intel Xeon).", "r²SCAN relaxation, 119 runs (168 atoms): 182 to 920 s each on 16 vCPUs (AMD EPYC, Intel Xeon).", "HSE06 single point, 4 runs (168 atoms): 528 to 928 s each on 16 vCPUs (AMD EPYC, Intel Xeon)."]}